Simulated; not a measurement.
{"formula": "BaSrAg2Te2F2", "space_group": "P4mm", "property": "Pockels effect", "method": {"name": "r²SCAN perturbation theory for χ⁽²⁾, the Raman tensors, the Born charges and the vibrations at Γ, in a clamped cell at 0 K and at low optical frequency", "program": "The DFT code, with our own scripts for combining those by Veithen, Gonze and Ghosez's formula", "known_error": "In our tests on ten bulk crystals with gaps over 1.5 eV in r²SCAN, a main entry was typically 16% from the measured one and 0.6 to 1.3 times it, but three or four times off against films of AlN and GaN, and other entries were rougher."}, "notes": ["r is in Voigt's notation, with x, y and z along a, b and c. Symmetry gives the entries that aren't listed, and all change sign in the inverted crystal.", "Each largest value is over all polarisations of the light and directions of the field. The field's sense, which isn't given, is the one that makes r positive, and its parts' signs follow that.", "A field E changes the refractive index n by −n³rE/2.", "The values leave out spin–orbit coupling.", "The remaining notes are on the crystal's structure and ground state.", "r²SCAN puts Cu's and Ag's filled d levels too high, so such a compound's gap is typically 0.6 to 1.1 eV too narrow, and can close.", "With spin–orbit coupling a gap in r²SCAN is usually too narrow, so it needn't be nearer the real one than the gap without."], "structure": {"cell": {"a": 4.439, "c": 9.715}, "sites": [["Ag", "2c", 0.5, 0, 0], ["Ba", "1a", 0, 0, 0.3634], ["Sr", "1b", 0.5, 0.5, 0.6436], ["Te", "1a", 0, 0, 0.8091], ["Te", "1b", 0.5, 0.5, 0.1925], ["F", "2c", 0.5, 0, 0.5159]], "relaxed_in": "r²SCAN", "starting_structure": "a calculated one from the Open Quantum Materials Database"}, "values": {"largest_r_pm_per_V": 1.44, "largest_n3r_pm_per_V": 21.9, "largest_n3r_over_the_permittivity_along_the_field_pm_per_V": 1.58, "of_the_largest_r": {"light_polarised": "at θ = 90° from z, at any φ", "field": "along c", "electrons_part_pm_per_V": 0.33, "ions_part_pm_per_V": 1.1, "clamped_permittivity_along_the_field": 13.9, "vibrations_that_give_most": [{"frequency_cm-1": 70, "part_pm_per_V": 0.59, "kinetic_energy": "37% on Ba, 24% on Sr, 22% on Ag and 14% on Te"}, {"frequency_cm-1": 114, "part_pm_per_V": 0.5, "kinetic_energy": "54% on Te, 25% on Ag and 11% on Ba"}, {"frequency_cm-1": 111, "part_pm_per_V": -0.39, "kinetic_energy": "55% on Te, 22% on Ag and 17% on Sr"}]}, "r_pm_per_V": {"r13": 1.44, "r33": -0.5, "r51": 0.19}, "electrons_parts_pm_per_V": {"r13": 0.33, "r33": -0.14, "r51": 0.43}, "ions_parts_pm_per_V": {"r13": 1.1, "r33": -0.36, "r51": -0.24}, "refractive_indices_for_light_polarised": {"across c": 2.48, "along c": 2.182}}, "ground_state": {"method": "r²SCAN", "program": "dft", "energy_above_hull_meV_per_atom": 7, "magnetic_order": "none"}, "notes_on_the_results": {"notes": ["The electrons' response keeps r²SCAN's own gap, which is about 1.9 eV on its k-mesh, though a mesh can miss the band edges. The cell is clamped, as above its acoustic resonances, so the part that a piezoelectric strain adds is left out.", "The product n³r is largest for about the same light and field as r.", "The ratio of n³r to the clamped permittivity along the field is largest for about the same light and field as r."]}, "run_times": {"this_property": ["r²SCAN DFPT Raman tensors and χ⁽²⁾ with their ground state (8 atoms, 75 k-points, 256-point k-mesh for the density and further k-points of its own for the field's response): 4.1 min on 16 vCPUs (Intel Xeon).", "r²SCAN DFPT Γ-point phonons, permittivity and Born charges with their ground state (8 atoms, 72 k-points, 200-point k-mesh for the density and further k-points of its own for the field's response): 34 s on 16 vCPUs (AMD EPYC).", "Together these used 75 vCPU-minutes."]}}